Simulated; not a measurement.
{"formula": "CuC6H8O4·2H2O", "space_group": "P-1", "property": "effective masses", "method": {"name": "r²SCAN+rVV10 without spin–orbit coupling or phonons, as the bare bands' conductivity masses, averaged over each edge's carriers at 300 K", "program": "The DFT code and BoltzTraP2 26.3.1", "known_error": "We have no test on magnets or on bands as narrow as its electrons', whose masses depend strongly on the functional, and whose real carriers often hop as small polarons."}, "notes": ["A carrier's mass is the harmonic mean over directions.", "The distance to the next band is the least at one k-point, among the states within 0.1 eV of the edge.", "A density-of-states mass is that of one band with both spins which would hold as many carriers.", "The moments are held in their order, which a real crystal may have lost at 300 K. Another order, even of nearly the same energy, can halve or double a heavy mass.", "Coordinates of k are in the reciprocal axes of the conventional cell.", "The remaining notes are on the crystal's structure and ground state.", "r²SCAN binds monovalent Cu in oxides too weakly against divalent Cu and the metal, by about 0.1 eV for each Cu atom in our test against measurement. So it makes Cu₂O unstable against CuO and Cu, though the real one is stable.", "Without a U, the gap in r²SCAN+rVV10 of a compound with moments on an open d shell can be several times too narrow.", "r²SCAN+rVV10 can choose the wrong magnetic order, or give one to a crystal that really has none."], "caution": "Some of these results are doubtful; see the notes after them.", "structure": {"cell": {"a": 3.719, "b": 4.735, "c": 11.396, "alpha": 82.76, "beta": 83.28, "gamma": 85.82}, "sites": [["Cu", "1a", 0, 0, 0], ["H", "2i", 0.1258, 0.7912, 0.4415], ["H", "2i", 0.2328, 0.6719, 0.6606], ["H", "2i", 0.2209, 0.4032, 0.3063], ["H", "2i", 0.2307, 0.3931, 0.0963], ["H", "2i", 0.3274, 0.2925, 0.5225], ["H", "2i", 0.4283, 0.0955, 0.1485], ["C", "2i", -0.0468, 0.5004, 0.3326], ["C", "2i", 0.0557, 0.3843, 0.5482], ["C", "2i", 0.1505, 0.2765, 0.7662], ["O", "2i", 0.0061, 0.6923, 0.1285], ["O", "2i", 0.376, 0.0777, 0.7448], ["O", "2i", 0.3348, 0.2041, 0.0755]], "relaxed_in": "r²SCAN+rVV10", "starting_structure": "a measured one from the Crystallography Open Database"}, "values": {"electron_mass_mₑ": 7.7, "electron_masses_by_direction_mₑ": {"at 30° from the normal to the ac plane": 4.5, "at 9° from [011]": 8.1, "at 3° from the normal to the bc plane": 22}, "electron_density_of_states_mass_mₑ": 5.1, "effective_density_of_conduction_states_at_300_K_per_cm3": 2.9e+20, "conduction_bottom_at": "zone-boundary point k = (0, 0.5, 0)", "distance_to_the_next_conduction_band_of_its_spin_eV": 3.04, "distance_to_the_conduction_bottom_of_the_other_spin_eV": 3.08, "hole_mass_mₑ": 2.4, "hole_masses_by_direction_mₑ": {"at 20° from the normal to the ab plane": 0.98, "at 16° from [110]": 5.9, "at 24° from the normal to the bc plane": 12}, "hole_density_of_states_mass_mₑ": 2.4, "effective_density_of_valence_states_at_300_K_per_cm3": 9.6e+19, "valence_top_at": "zone-boundary point k = (0.5, 0, 0)", "distance_to_the_next_valence_band_of_its_spin_eV": 0.8, "distance_to_the_valence_top_of_the_other_spin_eV": 0.37}, "ground_state": {"method": "r²SCAN+rVV10", "program": "dft", "energy_above_hull_meV_per_atom": 115, "magnetic_order": "ferromagnetic", "kind_of_order_is_decided_in_this_method": false}, "notes_on_the_results": {"notes": ["The gap of these bands, 1.73 eV, is well under HSE06's, 4.09, but HSE06 can overstate the gaps of such compounds, so either may be the nearer.", "The remaining notes are on the crystal's structure and ground state.", "Its volume ends 7% smaller than in the measured structure from which it began. The calculation leaves out thermal and zero-point expansion.", "The magnetic order is undecided, since the lowest states are too close to rank with confidence.", "The gap depends on the order: in r²SCAN+rVV10 and on the same k-points, another state, with opposed spins and no net moment, has a gap that is 0.20 eV wider."]}, "run_times": {"this_property": ["r²SCAN+rVV10 single point with band energies, 6 runs (25 atoms, 216 k-points, spin-polarised): from 18 s (bands at 1 k-point) to 96 s (bands at 303 k-points) on 16 vCPUs, summing to 4.1 min.", "BoltzTraP2, band interpolation and Boltzmann transport (25 atoms, 3 bands, 677 irreducible k-points): 11 s on 4 vCPUs (AMD EPYC).", "Together these used 66 vCPU-minutes."]}}